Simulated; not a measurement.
{"material": "amorphous SiO₂/largely crystalline HfO₂ with an oxide layer of 50% Gd and 50% Yb", "family": "dipole layers between amorphous silica and largely crystalline hafnia", "design": {"dopant": "Gd", "codopant": "Yb", "share": 50}, "added_cations_1e14_per_cm2": {"Gd": 3.63, "Yb": 3.63}, "method": "Learned potentials made this structure. NEP89 quenched the two films, and PET-MAD relaxed them, and then, with every mass set to 25 u, melted the middle of the stack at 5000 K, held it at 3200 K for 4.5 ps, cooled it to 1400 K in 9 ps and then to 100 K, and relaxed it. r²SCAN in VASP at 420 eV (PAW, Γ point, dipole correction) then relaxed it for up to 12 steps, towards 0.12 eV/Å. Atoms tagged 0 stayed where the potentials put them, and those tagged 2 moved as one body. A threshold shift is the vacuum step of a blank, which is the same stack with a layer of HfO₂, less this stack's. The learned potential is poor for open 4f shells, so it melted Y in place of Gd, and only the DFT relaxation tells the two apart. There Gd is trivalent, with its 4f electrons held in the core, so their levels are left out of the gap. The learned potential is poor for open 4f shells, so it melted Lu in place of Yb, and only the DFT relaxation tells the two apart. There Yb is trivalent, with its 4f electrons held in the core, so their levels are left out of the gap. Our DFT code has no PAW file of Eu, Gd or Yb with 4f in the core, so VASP calculated these cells. The undoped ones are our DFT code's.", "check_against_measurements": "This method missed its check: for six elements, differences between mean shifts were 0.32 V off, where 0.25 was allowed and predicting no change gives 0.44. That supports a large change's direction, and not its size. The other quantities are unchecked. Measured with Gd alone, in other stacks: about −0.35 V from a cap of unknown dose, though +0.11 V without the gate's silicon overlayer (Caraveo-Frescas et al., Applied Physics Letters, 2012). No measured shift was compared for Yb.", "limits": "There is no silicon channel, gate metal or fixed charge, and the layer was put at the interface by hand. The potentials have no explicit long-range electrostatics. PET-MAD's energies favour large dipoles more than r²SCAN's do, so it probably exaggerates differences between layers. The slab's free faces can set its gap. The melt's height is fixed by an assumed volume for each oxide, which the added thickness mostly repeats.", "note": "This is one small glass. Its step scatters from glass to glass by 0.6 to 1.2 V, depending on the layer, so only the mean of many is a prediction. A state's shares are of its weight inside VASP's PAW spheres, and another division would give other shares.", "zero_of_the_shifts": "The blank only adds HfO₂ to HfO₂, which should shift nothing, yet its vacuum step lies 0.26 ± 0.05 V from that of the stack with no layer, for an unknown cause. So the zero of these shifts is unsure by about that much, and those from the blank were mostly more negative than the measured ones.", "threshold_shift_of_all_cells_V": {"mean": -0.424, "standard_error": 0.083, "cells": 128, "mean_from_the_stack_with_no_layer": -0.159}, "r2SCAN": {"vacuum_step_hafnia_less_silica_eV": -0.988, "slab_gap_eV": 4.024, "highest_filled_state_shares": {"O": 0.86, "Si": 0.0, "Hf": 0.02, "Gd": 0.05, "Yb": 0.07}, "lowest_empty_state_shares": {"O": 0.14, "Si": 0.0, "Hf": 0.86, "Gd": 0.0, "Yb": 0.0}, "threshold_shift_V": -0.707, "largest_force_left_eV_per_angstrom": 0.26, "dopants": {"Gd": {"effective_coordination_number": 5.16, "oxygen_bond_angstrom": 2.319, "share_of_its_oxygens_on_Si": 0.78, "share_of_its_oxygens_on_Hf": 0.17}, "Yb": {"effective_coordination_number": 5.15, "oxygen_bond_angstrom": 2.181, "share_of_its_oxygens_on_Si": 0.45, "share_of_its_oxygens_on_Hf": 0.45}}, "Si_O_Si_bridges": 39, "oxygens_on_one_Si": 18, "O_O_bonds": 0}, "structure_from_the_learned_potentials": {"cell_angstrom": [10.5, 10.5, 29.0], "elements": "O O O O O Si Si O O O O O O O Si O O Si O O O Si Si Si Si O O Si O O O Si O Si O O O O O O O Si O O O Si O Si O O Si Si O O Si O Si O O Si Si O O O Si O Si O O Si O Si O O O O Hf Hf O Hf Hf O O O O O O O O Hf O O Hf Hf O Hf O Hf Hf O O O Hf O Hf Hf O Hf O Hf O O O O Hf O Hf Hf O Hf O Hf O Hf O O O O O O O O O O O O O O O Hf Hf Hf O O O O Gd Gd Yb Gd Yb O O O Yb O O O O Yb O O Gd O", "tags": "00010000110000011110000101110100111110010010011010111110110100111001111021121221221111122221212221111121122211212212122211121112221211222121211211111111111111111111", "positions_angstrom": [[8.595, 2.858, 5.074], [7.49, 2.323, 7.384], [4.572, 2.184, 7.668], [6.866, 10.478, 11.398], [8.938, 7.068, 8.325], [7.246, 3.088, 5.975], [4.482, 1.883, 6.079], [7.182, 4.684, 6.258], [8.767, 3.211, 11.729], [2.896, 1.19, 9.234], [0.291, 10.341, 7.738], [3.583, 8.041, 5.622], [9.866, 8.601, 6.032], [5.073, 6.066, 6.186], [10.054, 2.414, 5.676], [1.177, 5.332, 12.434], [5.1, 8.808, 12.165], [3.888, 2.504, 9.102], [3.341, 4.055, 9.434], [5.875, 2.416, 5.395], [7.478, 7.368, 6.224], [3.532, 6.531, 6.226], [8.811, 2.454, 8.306], [5.979, 9.248, 10.799], [6.568, 6.095, 6.761], [8.669, 3.758, 9.207], [2.049, 9.475, 10.252], [3.936, 4.595, 16.958], [2.935, 6.519, 7.747], [5.09, 6.441, 13.411], [10.207, 0.818, 5.338], [3.209, 9.513, 6.21], [4.039, 4.196, 11.984], [0.632, 9.227, 11.026], [0.663, 7.728, 11.62], [2.576, 6.203, 19.822], [9.036, 1.157, 9.286], [2.65, 5.409, 5.412], [6.499, 6.269, 8.382], [4.964, 2.284, 10.306], [4.184, 0.282, 5.834], [2.167, 3.931, 5.953], [1.475, 5.895, 9.858], [8.343, 9.506, 7.851], [10.048, 2.59, 7.286], [7.679, 6.828, 9.405], [6.503, 4.282, 10.772], [9.527, 10.202, 8.748], [8.35, 5.874, 10.542], [0.786, 3.398, 5.25], [4.16, 7.576, 12.822], [0.152, 2.39, 15.182], [9.884, 9.29, 9.994], [4.744, 9.751, 9.821], [1.655, 6.466, 11.408], [2.064, 4.099, 7.588], [3.221, 10.068, 9.282], [1.968, 9.73, 16.069], [1.741, 9.798, 5.614], [8.124, 4.242, 10.669], [8.673, 8.107, 7.056], [3.147, 9.31, 7.812], [4.151, 5.856, 16.0], [7.371, 0.814, 14.089], [7.785, 1.087, 15.671], [3.262, 2.797, 5.549], [2.335, 5.307, 8.658], [6.926, 8.09, 10.15], [5.854, 2.743, 12.822], [5.326, 3.415, 11.427], [0.234, 10.251, 12.205], [0.245, 10.005, 6.148], [4.029, 2.746, 23.859], [5.16, 2.825, 20.184], [7.583, 7.841, 18.163], [1.588, 2.745, 23.92], [9.123, 0.943, 19.815], [2.737, 4.495, 23.494], [9.237, 7.994, 21.905], [1.213, 9.76, 18.551], [0.148, 6.244, 22.395], [9.278, 9.75, 23.856], [10.468, 4.616, 18.219], [5.103, 7.718, 18.34], [7.06, 2.383, 16.36], [7.863, 2.422, 19.372], [7.9, 6.297, 20.193], [9.277, 2.749, 23.858], [6.836, 2.747, 23.913], [2.736, 0.994, 23.493], [6.517, 0.997, 22.095], [2.619, 2.775, 19.925], [7.983, 4.496, 23.487], [3.68, 4.45, 19.894], [1.587, 9.743, 23.918], [0.15, 2.746, 22.39], [9.24, 1.003, 21.902], [1.122, 6.331, 18.315], [3.873, 0.994, 19.806], [10.396, 9.692, 20.269], [10.407, 0.851, 18.302], [5.261, 1.084, 18.213], [2.736, 7.993, 23.496], [5.13, 9.714, 20.105], [3.162, 8.161, 16.136], [5.398, 6.247, 22.385], [6.512, 4.497, 22.096], [7.984, 7.996, 23.488], [7.407, 10.348, 16.646], [6.39, 2.89, 18.155], [3.989, 0.997, 21.908], [2.504, 8.089, 18.137], [6.836, 6.247, 23.911], [4.03, 9.749, 23.865], [8.995, 8.058, 19.718], [3.988, 8.001, 21.908], [3.756, 7.996, 19.813], [7.986, 0.997, 23.485], [1.265, 0.996, 22.104], [0.152, 9.744, 22.389], [10.377, 6.253, 20.17], [9.118, 4.542, 19.718], [2.544, 0.888, 18.257], [5.399, 2.746, 22.386], [4.63, 9.462, 16.694], [7.576, 4.638, 18.265], [10.288, 2.802, 20.237], [1.263, 4.497, 22.108], [1.589, 6.244, 23.926], [4.032, 6.247, 23.862], [7.868, 9.89, 19.554], [6.837, 9.747, 23.913], [1.514, 6.666, 16.261], [2.583, 9.724, 20.072], [9.234, 4.502, 21.903], [3.985, 4.501, 21.906], [9.278, 6.246, 23.867], [5.112, 6.19, 20.338], [1.265, 7.991, 22.107], [6.251, 9.516, 18.069], [5.398, 9.748, 22.39], [6.49, 6.267, 18.804], [4.426, 3.203, 16.3], [6.514, 7.998, 22.096], [10.243, 3.945, 15.137], [10.446, 8.055, 18.286], [2.115, 3.133, 12.358], [1.998, 0.025, 13.812], [5.208, 0.711, 12.922], [4.736, 4.466, 14.14], [3.723, 1.009, 16.479], [0.579, 1.887, 13.655], [3.178, 8.26, 13.977], [2.573, 4.518, 17.845], [1.126, 2.692, 18.308], [1.416, 2.128, 16.172], [9.391, 1.402, 15.559], [3.096, 1.207, 12.302], [2.652, 4.014, 14.252], [1.124, 5.344, 14.65], [3.172, 7.013, 11.626], [4.011, 0.518, 14.537], [8.735, 1.125, 12.379], [5.032, 4.664, 18.24]]}, "structure_after_r2SCAN": {"cell_angstrom": [10.5, 10.5, 29.0], "elements": "O O O O O Si Si O O O O O O O Si O O Si O O O Si Si Si Si O O Si O O O Si O Si O O O O O O O Si O O O Si O Si O O Si Si O O Si O Si O O Si Si O O O Si O Si O O Si O Si O O O O Hf Hf O Hf Hf O O O O O O O O Hf O O Hf Hf O Hf O Hf Hf O O O Hf O Hf Hf O Hf O Hf O O O O Hf O Hf Hf O Hf O Hf O Hf O O O O O O O O O O O O O O O Hf Hf Hf O O O O Gd Gd Yb Gd Yb O O O Yb O O O O Yb O O Gd O", "tags": "00010000110000011110000101110100111110010010011010111110110100111001111021121221221111122221212221111121122211212212122211121112221211222121211211111111111111111111", "positions_angstrom": [[8.595, 2.858, 5.074], [7.49, 2.323, 7.384], [4.572, 2.184, 7.668], [6.861, 10.481, 11.363], [8.938, 7.068, 8.325], [7.246, 3.088, 5.975], [4.482, 1.883, 6.079], [7.182, 4.684, 6.258], [8.85, 3.307, 11.766], [2.894, 1.174, 9.228], [0.291, 10.341, 7.738], [3.583, 8.041, 5.622], [9.866, 8.601, 6.032], [5.073, 6.066, 6.186], [10.054, 2.414, 5.676], [1.212, 5.377, 12.428], [5.094, 8.818, 12.118], [3.882, 2.483, 9.101], [3.287, 4.014, 9.463], [5.875, 2.416, 5.395], [7.478, 7.368, 6.224], [3.532, 6.531, 6.226], [8.811, 2.454, 8.306], [5.998, 9.258, 10.769], [6.568, 6.095, 6.761], [8.798, 3.775, 9.195], [2.085, 9.484, 10.271], [4.403, 4.479, 16.921], [2.935, 6.519, 7.747], [5.23, 6.482, 13.363], [10.207, 0.818, 5.338], [3.209, 9.513, 6.21], [4.232, 4.236, 11.907], [0.679, 9.28, 11.078], [0.685, 7.759, 11.611], [3.11, 6.039, 19.828], [9.02, 1.156, 9.262], [2.65, 5.409, 5.412], [6.499, 6.269, 8.382], [4.971, 2.248, 10.281], [4.184, 0.282, 5.834], [2.167, 3.931, 5.953], [1.494, 5.914, 9.858], [8.343, 9.506, 7.851], [10.048, 2.59, 7.286], [7.682, 6.828, 9.406], [6.604, 4.188, 10.595], [9.527, 10.202, 8.748], [8.368, 5.896, 10.551], [0.786, 3.398, 5.25], [4.221, 7.561, 12.794], [0.269, 2.45, 15.025], [9.931, 9.366, 10.036], [4.763, 9.737, 9.776], [1.678, 6.508, 11.4], [2.064, 4.099, 7.588], [3.238, 10.054, 9.282], [2.302, 9.488, 16.265], [1.741, 9.798, 5.614], [8.222, 4.261, 10.641], [8.673, 8.107, 7.056], [3.147, 9.31, 7.812], [4.587, 5.811, 16.043], [7.3, 0.729, 14.124], [7.936, 0.952, 15.612], [3.262, 2.797, 5.549], [2.335, 5.307, 8.658], [6.934, 8.088, 10.133], [6.024, 2.703, 12.727], [5.461, 3.372, 11.352], [0.356, 10.274, 12.299], [0.245, 10.005, 6.148], [4.54, 2.58, 23.789], [5.706, 2.685, 20.137], [8.127, 7.672, 18.131], [2.098, 2.579, 23.85], [9.714, 0.748, 19.767], [3.248, 4.328, 23.424], [9.748, 7.828, 21.835], [1.771, 9.6, 18.3], [0.659, 6.078, 22.325], [9.788, 9.584, 23.786], [10.99, 4.452, 18.191], [5.669, 7.559, 18.359], [7.321, 2.204, 16.441], [8.444, 2.274, 19.439], [8.453, 6.139, 20.138], [9.788, 2.583, 23.788], [7.346, 2.581, 23.843], [3.247, 0.828, 23.423], [7.028, 0.831, 22.025], [3.168, 2.605, 19.842], [8.494, 4.33, 23.417], [4.192, 4.307, 19.843], [2.098, 9.577, 23.848], [0.661, 2.58, 22.32], [9.75, 0.837, 21.832], [1.653, 6.174, 18.323], [4.344, 0.824, 19.74], [10.903, 9.535, 20.222], [10.951, 0.676, 18.211], [5.833, 0.884, 18.266], [3.247, 7.827, 23.426], [5.65, 9.533, 20.089], [3.596, 7.958, 16.09], [5.909, 6.081, 22.315], [7.023, 4.331, 22.026], [8.494, 7.83, 23.418], [7.832, 10.164, 16.577], [6.918, 2.721, 18.331], [4.5, 0.831, 21.838], [3.049, 7.831, 18.101], [7.347, 6.081, 23.841], [4.54, 9.583, 23.795], [9.547, 7.912, 19.664], [4.499, 7.834, 21.838], [4.279, 7.844, 19.761], [8.497, 0.831, 23.415], [1.776, 0.83, 22.034], [0.663, 9.578, 22.319], [10.912, 6.1, 20.119], [9.658, 4.363, 19.674], [3.122, 0.826, 18.059], [5.91, 2.58, 22.316], [5.102, 9.242, 16.682], [8.093, 4.44, 18.282], [10.867, 2.62, 20.153], [1.774, 4.331, 22.038], [2.1, 6.078, 23.856], [4.543, 6.081, 23.792], [8.41, 9.755, 19.454], [7.348, 9.581, 23.843], [1.95, 6.509, 16.263], [3.121, 9.607, 19.867], [9.745, 4.336, 21.833], [4.496, 4.334, 21.836], [9.788, 6.08, 23.797], [5.652, 5.982, 20.275], [1.776, 7.825, 22.037], [6.783, 9.314, 18.08], [5.909, 9.581, 22.32], [7.042, 6.096, 18.774], [4.692, 3.118, 16.113], [7.025, 7.832, 22.026], [10.401, 3.986, 15.265], [10.988, 7.902, 18.248], [2.256, 3.223, 12.186], [2.079, 0.217, 14.044], [5.311, 0.674, 12.878], [4.929, 4.46, 14.051], [4.514, 0.84, 16.461], [0.605, 2.134, 13.436], [3.275, 8.154, 14.008], [3.062, 4.389, 17.843], [1.646, 2.516, 18.199], [1.51, 1.866, 15.893], [9.462, 1.402, 15.109], [3.205, 1.282, 12.439], [2.792, 4.093, 14.16], [1.267, 5.386, 14.626], [3.208, 7.008, 11.612], [4.191, 0.278, 14.548], [8.942, 1.263, 12.588], [5.542, 4.456, 18.162]]}, "run_times": ["melt and quench of 2 cells with the learned potential PET-MAD, 64 runs (164 atoms): 2,868 to 4,470 s each on 4 vCPUs (AMD EPYC, Intel Xeon).", "r²SCAN relaxation in VASP, 128 runs (164 atoms): 917 to 5,126 s each on 16 vCPUs (AMD EPYC, Intel Xeon).", "HSE06 single point in VASP, 4 runs (164 atoms): 1,371 to 2,022 s each on 16 vCPUs (AMD EPYC, Intel Xeon)."]}